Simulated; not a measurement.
{"title": "H(g) + CH₃* → CH₂* + H₂(g), at a surface Si atom on otherwise H-covered 4H-SiC(11-20)", "sort": "abstraction by a radical", "process": "epitaxy on 4H-SiC from the vapour, or its doping, pretreatment or contamination", "equation": "H(g) + CH₃* → CH₂* + H₂(g)", "surface": "H-covered 4H-SiC(11-20): the unreconstructed a-plane. Each dangling bond bears H, except at the reacting site. The site is two bonded surface atoms (Si and C), of which the first bears CH₃ and the second H. The step takes place at the first of those two atoms. In the equation, * marks a group on the surface.", "molecules": ["atomic hydrogen"], "series": [{"series": "abstraction by a radical, as the face changes (reaction: H(g) + CH₃* → CH₂* + H₂(g); crystal: 4H-SiC; cover of the other sites: H; other atom's group: H)", "what_changes": "the face", "here": "(11-20), at a surface Si atom"}, {"series": "abstraction by a radical, as the reaction changes (crystal: 4H-SiC; face: (11-20); cover of the other sites: H; other atom's group: H; at a surface Si atom)", "what_changes": "the reaction", "here": "H(g) + CH₃* → CH₂* + H₂(g)"}], "method": {"slab": "The slab has 5 atomic layers, and was built at the bulk's r²SCAN+rVV10 lattice constants. Its lowest layer is held, as is the underside's ending of H. The top's reconstruction and cover were chosen, and weren't tested against others. For this record DFT relaxed all but the 32 held atoms of the slab's 115 (Si₄₀C₄₁H₃₄), in a periodic cell of 10.65 by 10.07 Å at 90° (1.07 nm²) that is 25 Å high.", "dft": "Plane-wave PAW DFT in our DFT code, with a cutoff of 510 eV (around which the plane waves fade out), a 2×2 mesh of k-points shifted from Γ by 0.5 and 0.5 of a step, Gaussian smearing of 0.02 eV and a dipole correction. Each gas is one molecule in a box, at the same cutoff. Structures were converged on r²SCAN+rVV10's own forces, to 0.03 eV/Å unless a doubt says otherwise, by our optimiser, in which a learned potential only chooses the next point. Each energy is then a single point with a search for lower electronic states, magnetic ones included. The values in HSE06-D3(BJ), rev-vdW-DF2, RPBE and ωB97M-V are such single points on r²SCAN+rVV10's structures, and not those methods' own minima or saddles. RPBE has no dispersion term, so can put a state that dispersion binds, as it does a large adsorbed molecule, far too high.", "search": "Paths were searched with the potential PET-MAD (PET-MAD-S 1.6, learned from r²SCAN without spin), with D3(BJ) added. From 3 choices of reacting atoms it relaxed 294 poses with the bonds half made, tried to climb from 13 of them to saddles, and drove the bonds from 30 other starts, and found 9 paths, repeats included. 3 of the lowest paths were then tried in DFT. A path, or another reaction altogether, may exist.", "zero_point_terms": "They are harmonic, from the vibrations of 6 atoms at and around the reacting bonds, with all the others held. Each is for r²SCAN+rVV10's own states, and needn't suit a method whose value is between others.", "warnings": "The optimiser's points go through the program's interface for dynamics, which can warn of a trajectory's energy whenever the search jumps to an unrelated structure. A real change of electronic state at a given structure shows against its single point, and is then listed as a doubt."}, "known_errors": ["This sort of step missed our check against measurements. Against 3 measured activation energies for an H atom to take hydrogen from silicon or diamond, with zero-point terms added and the lowest of our mechanisms for each, r²SCAN+rVV10 was off by 0.15 eV on average (131% of their mean size), and too low in each. Most of that error is diamond's, as silicon has almost no barrier.", "In 94 random steps of this kind, a second search with two to four times the tries found a path more than 0.1 eV lower, or one with no barrier, in 6, where barriers averaged 1.0 eV. Six slower ones hadn't ended, and neither search can find a mechanism that wasn't among its routes.", "On our structures, mostly of non-metals, VASP's single points repeated 133 of r²SCAN+rVV10's barriers to 0.008 eV on average (1% of their mean size), and 159 reaction energies to 0.012 eV (1%). A finer k-mesh moved such values by under 0.01 eV on average (under 1%), and by 0.17 eV at most.", "Energies are electronic ones, extrapolated to no smearing, with no zero-point, thermal or entropy terms and no spin–orbit coupling. They hold for this slab and coverage, and the slab's size wasn't varied for this case."], "doubts": ["Some of these results are doubtful; see the notes after them."], "reacting_bonds": {"where_the_product's_search_began": "the radical bonds to the H atom", "bonds_to_form": ["H116–H113"], "bonds_to_break": ["C112–H113"]}, "outcome": "No path for this step was found, so the barrier is unknown. One search ended thus: “It reacted in another way first.” The product is the lowest that a separate search with the potential found, relaxed by DFT.", "values": [{"quantity": "barrier", "definition": "No path was found.", "eV": null}, {"quantity": "adsorption energy", "definition": "The energy of the adsorbed complex less that of the reactants apart. It's negative where the gas binds, before it reacts. Only places near the reacting sites were searched.", "eV": {"r²SCAN+rVV10": -0.03, "HSE06-D3(BJ)": -0.01, "rev-vdW-DF2": -0.03, "RPBE": 0.02, "ωB97M-V": 0.01}, "agreement": "The slab's 4 methods with dispersion lie on both sides of zero, and span 0.04 eV.", "zero_point_term_to_add_eV": {"r²SCAN+rVV10": 0.0}}, {"quantity": "reaction energy", "definition": "The energy of the products apart less that of the reactants apart. It's negative where the step releases energy.", "eV": {"r²SCAN+rVV10": -0.28, "HSE06-D3(BJ)": -0.07, "rev-vdW-DF2": -0.29, "RPBE": -0.28, "ωB97M-V": -0.1}, "agreement": "The slab's 4 methods with dispersion agree on the sign, and span 0.22 eV, or 79% of r²SCAN+rVV10's value. RPBE, without dispersion, has the same sign as r²SCAN+rVV10.", "zero_point_term_to_add_eV": {"r²SCAN+rVV10": -0.09}}], "states": {"about": "All of these are r²SCAN+rVV10's, unless a key names another method. An atom's number is its place in the cell, and a bonded neighbour is any atom within about 1.3 times the sum of the covalent radii, which at a saddle can be a mere contact. Energies count from the surface before the step, with any arriving gas far away. Stiff vibrations are the harmonic ones above 1300 cm⁻¹, of the atoms around the reacting bonds alone. Atoms' moments are Hirshfeld's. A slab's gap and edges are those of the whole thin slab at its k-points, surface states and underside included, so they aren't the material's own. Those points omit Γ, so they can overstate even the slab's gap, and serve only to compare states. Where a molecule has no bound empty level, its LUMO is a state of its box. The dipole is the whole cell's, and is positive where its positive end is on top.", "in_order": [{"state": "the surface before the step", "is": "a minimum", "lengths_Å": {"C112–H113": 1.09}, "stiff_vibrations_per_cm": [1448, 1458, 3012, 3091, 3134], "bonded_neighbours_Å": {"C112": "H113 1.09, H115 1.09, H114 1.10, Si9 1.88", "H113": "C112 1.09"}, "bader_charges_e": {"C112": -0.73, "H113": 0.0}, "gap_eV": {"r²SCAN+rVV10": 3.95, "HSE06-D3(BJ)": 4.54}, "band_edges_from_the_vacuum_eV": {"r²SCAN+rVV10": {"highest_filled": -5.49, "lowest_empty": -1.54}, "HSE06-D3(BJ)": {"highest_filled": -5.89, "lowest_empty": -1.35}}, "dipole_e_Å": 0.06}, {"state": "the arriving gas", "is": "an atom of H", "bonded_neighbours_Å": {"H116": "none"}, "bader_charges_e": {"H116": 0.0}, "moments_muB": {"molecule": 1.0, "H116": 1.0}}, {"state": "the adsorbed complex", "is": "a minimum off the path, the lowest that was found with the gas whole, which may lie at another site", "energy_eV": -0.03, "lengths_Å": {"H116–H113": 2.56, "H116–C112": 3.22}, "stiff_vibrations_per_cm": [1441, 1453, 3008, 3088, 3134], "bonded_neighbours_Å": {"C112": "H115 1.09, H114 1.09, H113 1.10, Si9 1.88", "H113": "C112 1.10", "H116": "none"}, "bader_charges_e": {"C112": -0.73, "H113": 0.01, "H116": 0.0}, "moments_muB": {"cell": 1.0, "H116": 0.96}, "gap_eV": {"r²SCAN+rVV10": 3.1, "HSE06-D3(BJ)": 4.53}, "dipole_e_Å": 0.05}, {"state": "the surface after the step", "is": "a minimum", "stiff_vibrations_per_cm": [1383, 3100, 3191], "bonded_neighbours_Å": {"C112": "H114 1.09, H115 1.09, Si9 1.85"}, "bader_charges_e": {"C112": -0.82}, "moments_muB": {"cell": 1.0, "C112": 0.7}, "gap_eV": {"r²SCAN+rVV10": 2.45, "HSE06-D3(BJ)": 3.13}, "band_edges_from_the_vacuum_eV": {"r²SCAN+rVV10": {"highest_filled": -5.49, "lowest_empty": -3.04}, "HSE06-D3(BJ)": {"highest_filled": -5.88, "lowest_empty": -2.74}}, "dipole_e_Å": 0.06}, {"state": "the leaving gas", "is": "a molecule of H₂", "lengths_Å": {"H116–H113": 0.74}, "stiff_vibrations_per_cm": [4429], "bonded_neighbours_Å": {"H113": "H116 0.74", "H116": "H113 0.74"}, "bader_charges_e": {"H113": 0.0, "H116": 0.0}, "homo_lumo_gap_eV": {"r²SCAN+rVV10": 10.91, "HSE06-D3(BJ)": 11.49}}]}, "structures": {"about": "Positions in Å of the reacting groups and the atoms that hold them, with the vacuum along +z. The slab is periodic in its plane, so two bonded atoms may be printed a cell apart. The minima and saddles are r²SCAN+rVV10's.", "the surface before the step": "Si9 4.46 5.06 13.39; C112 3.84 4.70 15.13; H113 3.79 3.64 15.41; H114 4.59 5.17 15.77; H115 2.89 5.17 15.37", "the surface after the step": "Si9 4.45 5.06 13.38; C112 3.74 4.61 15.03; H114 4.10 3.77 15.62; H115 3.04 5.25 15.55"}, "notes_on_the_results": {"doubts": ["One of the potential's lowest adsorbed complexes reacted as DFT relaxed it, by this step or another, so there may be a way with no barrier, or a deeper well before the saddle."]}, "run_times": ["relaxations with the learned potential PET-MAD and D3(BJ) (115 atoms): 71 s on 8 vCPUs (AMD EPYC).", "search for the step's paths with the learned potential PET-MAD and D3(BJ), 2 runs (116 atoms): 2,715 to 4,277 s each on 16 vCPUs (AMD EPYC).", "r²SCAN+rVV10 relaxation in our DFT code, with the learned potential PET-MAD choosing the steps, 8 runs (114 to 116 atoms): 93 to 497 s each on 16 vCPUs (AMD EPYC, AMD EPYC 9755, Intel Xeon).", "r²SCAN+rVV10 single point in our DFT code, with a search for lower electronic states, 8 runs (114 to 116 atoms): 70 to 219 s each on 16 vCPUs (AMD EPYC, AMD EPYC 9755, Intel Xeon).", "r²SCAN+rVV10 relaxation of a molecule in our DFT code, with the learned potential PET-MAD choosing the steps, 3 runs (1 to 2 atoms): 25 to 67 s each on 8 vCPUs (AMD EPYC, AMD EPYC 9755, Intel Xeon).", "r²SCAN+rVV10 single point of a molecule in our DFT code, with a search for lower electronic states, 3 runs (1 to 2 atoms): 30 to 133 s each on 8 vCPUs (AMD EPYC, AMD EPYC 9755, Intel Xeon).", "r²SCAN+rVV10 search for saddles and their ends in our DFT code, with the learned potential PET-MAD choosing the steps, 3 runs (116 atoms): 813 to 5,493 s each on 16 vCPUs (AMD EPYC, Intel Xeon).", "search for the lowest product with the learned potential PET-MAD and D3(BJ), 2 runs (116 atoms): 256 to 335 s each on 16 vCPUs (AMD EPYC).", "rev-vdW-DF2 single point of a molecule in our DFT code, with a search for lower electronic states, 3 runs (1 to 2 atoms): 10 to 23 s each on 8 vCPUs (AMD EPYC, AMD EPYC 9755).", "RPBE single point of a molecule in our DFT code, with a search for lower electronic states, 3 runs (1 to 2 atoms): 7 to 11 s each on 8 vCPUs (AMD EPYC, AMD EPYC 9755).", "HSE06-D3(BJ) single point of a molecule in our DFT code, with a search for lower electronic states, 3 runs (1 to 2 atoms): 8 to 18 s each on 8 vCPUs (AMD EPYC, AMD EPYC 9755).", "ωB97M-V single point of a molecule in our DFT code, with a search for lower electronic states, 3 runs (1 to 2 atoms): 18 to 43 s each on 8 vCPUs (AMD EPYC, AMD EPYC 9755).", "rev-vdW-DF2 single point in our DFT code, with a search for lower electronic states, 6 runs (114 to 116 atoms): 42 to 124 s each on 16 vCPUs (AMD EPYC, AMD EPYC 9755, Intel Xeon).", "RPBE single point in our DFT code, with a search for lower electronic states, 6 runs (114 to 116 atoms): 48 to 169 s each on 16 vCPUs (AMD EPYC, AMD EPYC 9755, Intel Xeon).", "HSE06-D3(BJ) single point in our DFT code, with a search for lower electronic states, 6 runs (114 to 116 atoms): 210 to 1,125 s each on 16 vCPUs (AMD EPYC, AMD EPYC 9755, Intel Xeon).", "ωB97M-V single point in our DFT code, with a search for lower electronic states, 6 runs (114 to 116 atoms): 878 to 3,308 s each on 16 vCPUs (AMD EPYC, Intel Xeon).", "r²SCAN+rVV10 force constants by finite differences in our DFT code, 6 runs (114 to 116 atoms): 245 to 973 s each on 16 vCPUs (AMD EPYC, AMD EPYC 9755, Intel Xeon).", "r²SCAN+rVV10 force constants by finite differences in our DFT code, 3 runs (1 to 2 atoms): 24 to 37 s each on 8 vCPUs (AMD EPYC, AMD EPYC 9755)."]}